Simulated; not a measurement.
{"formula": "RbErTe4", "space_group": "P4/nbm", "property": "band gap", "method": {"name": "HSE06, without phonons or spin–orbit coupling, but for the values that name the coupling", "program": "our DFT code", "known_error": "In our tests on six semiconductors with 4f electrons in the core, HSE06's gap was narrower than the measured one, mostly an edge of absorption, by 0.35 eV on average and by up to 0.6."}, "notes": ["HSE06's band edges were sought on its k-mesh, at points where the ground state's bands lie at or near their edges, and where its own levels pointed to a narrower gap. So a place that symmetry doesn't fix is usually taken from those bands, and is only rough.", "Real 4f levels can lie within the gap, and absorb light below it.", "Coordinates of k are in the reciprocal axes of the conventional cell.", "The remaining notes are on the crystal's structure and ground state.", "Er is calculated as trivalent, with its 4f electrons held in the core, so their moment and levels are left out. Its PAW file is pslibrary's, regenerated with an added f projector that was set by agreement with VASP.", "The ground state's values with spin–orbit coupling are our DFT code's without it, plus the changes that VASP finds in r²SCAN, since our DFT code can't add it with our PAW files that hold 4f electrons in the core."], "values": {"band_gap_eV": 0.63, "gap_type": "indirect", "valence_top_at": "Γ", "conduction_bottom_at": "near k = (0.29, 0.29, 0)", "least_direct_gap_eV": 1.56, "least_direct_gap_at": "Γ", "band_gap_with_spin_orbit_eV": 0.58, "least_direct_gap_with_spin_orbit_eV": 1.5}, "structure": {"origin_choice": 2, "cell": {"a": 6.805, "c": 8.946}, "sites": [["Rb", "2a", 0.25, 0.25, 0], ["Er", "2b", 0.25, 0.25, 0.5], ["Te", "8m", 0.1043, 0.8957, 0.2986]], "relaxed_in": "r²SCAN+rVV10", "starting_structure": "a calculated one, made by putting other elements into a structure from the Materials Project or the Crystallography Open Database and relaxing it with the learned potential PET-OMat"}, "ground_state": {"method": "r²SCAN+rVV10", "program": "our DFT code", "energy_above_hull_meV_per_atom": 0, "band_gap_eV": 0.29, "band_gap_with_spin_orbit_eV": 0.25, "magnetic_order_without_4f_moments": "none"}, "notes_on_the_results": {"notes": ["The gap with spin–orbit coupling is HSE06's, less the 0.05 eV that the coupling takes from the gap in VASP's r²SCAN on this structure. That is only an estimate. The least direct gap with it is estimated in the same way. The coupling can't be added in our DFT code, since our PAW files with 4f electrons in the core are only scalar-relativistic."]}, "run_times": {"this_property": ["Our DFT code, HSE06 single point with band energies (12 atoms, 32 k-points, bands at 1 k-point): 2.7 min on 16 vCPUs (Intel Xeon)."]}}